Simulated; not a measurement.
{"formula": "Mg2SnSe4", "space_group": "Pnma", "property": "Mössbauer parameters", "of": {"nucleus": "119Sn"}, "method": {"name": "r²SCAN+rVV10", "program": "dft", "known_error": "In our tests its isomer shifts missed 27 measured ones by 0.12 mm/s on average, and its splittings were typically a quarter off, and too large for tin(II)."}, "notes": ["The parameters are for atoms at rest. Velocities are for the γ ray of 23.87 keV. The splitting has the sign of eQVzz, for the excited level's tabulated quadrupole moment Q of −132 mb (Stone, IAEA, INDC(NDS)-0833, 2021).", "The isomer shift is against CaSnO₃ or SnO₂, from the density at the nucleus by a straight line that is fitted to the measured shifts of 27 sites. How well it ranks similar crystals hasn't been tested.", "Spin–orbit coupling is left out, which can move the gradients at and beside Sn. In our tests it moved some heavy elements' by next to nothing, and Bi's in Bi₂Se₃ by over half.", "The remaining notes are on the crystal's structure and ground state.", "The gap in r²SCAN+rVV10 is typically 20 to 30% too narrow, by our tests.", "With spin–orbit coupling a gap in r²SCAN+rVV10 is usually too narrow, so it needn't be nearer the real one than the gap without."], "caution": "The crystal's structure or ground state is in some doubt; see the notes after the results.", "structure": {"cell": {"a": 13.61, "b": 7.88, "c": 6.517}, "sites": [["Mg", "4a", 0, 0, 0], ["Mg", "4c", 0.2314, 0.25, 0.5006], ["Sn", "4c", 0.4116, 0.25, 0.92], ["Se", "4c", 0.0782, 0.25, 0.7562], ["Se", "4c", 0.4076, 0.25, 0.3032], ["Se", "8d", 0.1694, 0.5018, 0.239]], "relaxed_in": "r²SCAN+rVV10", "starting_structure": "a calculated one from the Materials Project"}, "values": {"sites": {"Sn": {"isomer_shift_mm_per_s": 1.55, "quadrupole_splitting_mm_per_s": 0.22, "Vzz_1e21_V_per_m2": -2.49, "asymmetry": 0.61, "Vzz_axis": "along c (towards a neighbouring Se)"}}}, "ground_state": {"method": "r²SCAN+rVV10", "program": "dft", "energy_above_hull_meV_per_atom": 11, "magnetic_order": "none"}, "notes_on_the_results": {"notes": ["By Löwdin's projections, Sn's valence shell holds 1.25 s and 2.08 p electrons, of which the p orbital along the axis of Vzz holds 0.70 electrons, and the two across it 0.69 each on average. These counts move charge from anions to cations, so they compare only between sites with like neighbours, and to about 0.03 electron. In our tests an imbalance of under 0.2 electron followed the gradient poorly. In a few test crystals an s electron was worth about +3.6 mm/s of shift, and a p electron −0.4.", "The remaining notes are on the crystal's structure and ground state.", "The ground state's band edges weren't searched for again with spin–orbit coupling, so its gap with that may be too wide."]}, "run_times": {"this_property": ["r²SCAN+rVV10 single point with electric field gradients (28 atoms, 60 k-points): 28 s on 16 vCPUs (AMD EPYC).", "r²SCAN+rVV10 single point (28 atoms, 60 k-points): 34 s on 16 vCPUs (AMD EPYC).", "Together these used 17 vCPU-minutes."]}}